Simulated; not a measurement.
{"material": "amorphous SiO₂/largely crystalline HfO₂ with an oxide layer of 75% Mg and 25% La", "family": "dipole layers between amorphous silica and largely crystalline hafnia", "design": {"dopant": "La", "codopant": "Mg", "share": 75}, "added_cations_1e14_per_cm2": {"La": 1.81, "Mg": 5.44}, "method": "Learned potentials made this structure. NEP89 quenched the two films, and PET-MAD relaxed them, and then, with every mass set to 25 u, melted the middle of the stack at 5000 K, held it at 3200 K for 4.5 ps, cooled it to 1400 K in 9 ps and then to 100 K, and relaxed it. r²SCAN at 500 eV (PAW, Γ point, dipole correction) then relaxed it for up to 12 steps, towards 0.12 eV/Å. Atoms tagged 0 stayed where the potentials put them, and those tagged 2 moved as one body. The undoped stacks' and crystalline oxides' values were calculated beforehand in the DFT code, with the same PAW files. A threshold shift is the vacuum step of a blank, which is the same stack with a layer of HfO₂, less this stack's.", "check_against_measurements": "This method missed its check: for six elements, differences between mean shifts were 0.32 V off, where 0.25 was allowed and predicting no change gives 0.44. That supports a large change's direction, and not its size. The other quantities are unchecked.", "limits": "There is no silicon channel, gate metal or fixed charge, and the layer was put at the interface by hand. The potentials have no explicit long-range electrostatics. PET-MAD's energies favour large dipoles more than r²SCAN's do, so it probably exaggerates differences between layers. The slab's free faces can set its gap. The melt's height is fixed by an assumed volume for each oxide, which the added thickness mostly repeats.", "note": "This is one small glass. Its step scatters from glass to glass by 0.6 to 1.2 V, depending on the layer, so only the mean of many is a prediction. A state's shares are as the DFT code divides it among the atoms, and another division would give other shares.", "zero_of_the_shifts": "The blank only adds HfO₂ to HfO₂, which should shift nothing, yet its vacuum step lies 0.26 ± 0.05 V from that of the stack with no layer, for an unknown cause. So the zero of these shifts is unsure by about that much, and those from the blank were mostly more negative than the measured ones.", "threshold_shift_of_all_cells_V": {"mean": -0.414, "standard_error": 0.083, "cells": 127, "mean_from_the_stack_with_no_layer": -0.152}, "r2SCAN": {"vacuum_step_hafnia_less_silica_eV": -1.701, "slab_gap_eV": 4.139, "highest_filled_state_shares": {"Si": 0.04, "O": 0.94, "Hf": 0.0, "La": 0.02, "Mg": 0.0}, "lowest_empty_state_shares": {"Si": 0.0, "O": 0.39, "Hf": 0.61, "La": 0.0, "Mg": 0.0}, "threshold_shift_V": -0.083, "largest_force_left_eV_per_angstrom": 0.095, "dopants": {"La": {"effective_coordination_number": 4.92, "oxygen_bond_angstrom": 2.425, "share_of_its_oxygens_on_Si": 0.91, "share_of_its_oxygens_on_Hf": 0.09}, "Mg": {"effective_coordination_number": 3.98, "oxygen_bond_angstrom": 2.018, "share_of_its_oxygens_on_Si": 0.65, "share_of_its_oxygens_on_Hf": 0.4}}, "Si_O_Si_bridges": 39, "oxygens_on_one_Si": 18, "O_O_bonds": 0}, "structure_from_the_learned_potentials": {"cell_angstrom": [10.5, 10.5, 29.0], "elements": "Si Si Si O O Si O Si O O O O O Si O Si O Si O O O Si O O Si O O O O O Si Si Si O Si Si O Si O O O O Si O Si O O O O O Si Si O O O Si Si O O O Si O O Si O O O O O O O O O O Hf O Hf Hf Hf O O Hf O O O O O O Hf Hf O Hf Hf O O Hf Hf O O Hf Hf Hf O O O Hf O Hf O Hf Hf O O O O O Hf O O Hf O O O O O O O O O O Hf O O O O O Hf O O Hf O O O Hf O O La O Mg O Mg Mg Mg O O La Mg O O Mg O", "tags": "01111111100001010101110111110010001100111110011111000000000100001001011121112222112112211221212212122121211122121112112211112121121122212122222111111111111111111", "positions_angstrom": [[6.223, 4.49, 6.806], [6.666, 4.715, 9.727], [8.425, 2.544, 10.878], [4.399, 6.608, 15.57], [6.59, 8.098, 13.889], [1.188, 6.032, 10.748], [0.997, 5.02, 9.513], [2.165, 1.59, 16.653], [0.064, 7.27, 10.896], [4.187, 0.811, 6.156], [7.568, 8.087, 6.257], [6.368, 3.982, 8.334], [7.666, 4.291, 6.058], [3.776, 5.977, 14.182], [9.73, 7.758, 7.739], [1.978, 1.974, 13.803], [4.166, 2.169, 8.35], [6.321, 3.286, 15.287], [9.373, 4.705, 7.993], [7.143, 10.269, 11.204], [2.096, 9.116, 14.375], [0.926, 9.659, 13.472], [4.89, 8.663, 6.611], [3.168, 0.925, 17.769], [5.366, 8.201, 12.852], [7.635, 6.022, 9.969], [5.889, 7.902, 11.314], [4.796, 9.738, 12.992], [3.679, 10.112, 8.449], [10.27, 10.38, 7.466], [7.446, 0.102, 9.664], [9.988, 9.17, 8.48], [6.169, 7.696, 7.066], [6.127, 0.39, 8.631], [6.283, 7.009, 10.063], [1.039, 5.029, 13.695], [9.416, 6.224, 5.709], [9.2, 7.764, 6.204], [9.679, 3.46, 10.379], [1.35, 5.206, 12.101], [1.53, 9.462, 11.784], [10.088, 5.453, 14.156], [1.248, 8.37, 10.559], [8.571, 9.499, 9.157], [10.389, 3.931, 9.005], [5.322, 5.611, 10.104], [8.263, 1.521, 9.642], [7.049, 3.552, 10.794], [2.384, 7.177, 10.465], [5.947, 1.813, 14.58], [9.216, 4.729, 6.363], [3.746, 9.859, 6.829], [6.428, 7.874, 8.69], [5.076, 3.48, 6.201], [2.205, 9.547, 6.289], [0.645, 10.102, 6.133], [0.906, 2.618, 6.464], [0.977, 9.071, 9.1], [0.717, 1.18, 5.661], [2.865, 1.739, 15.209], [3.995, 2.358, 6.73], [5.842, 6.102, 6.768], [2.51, 2.918, 6.338], [4.596, 0.791, 9.112], [4.414, 1.02, 10.657], [0.59, 2.769, 8.083], [10.373, 3.712, 5.787], [0.865, 0.819, 13.526], [10.183, 8.895, 5.438], [4.15, 7.147, 13.091], [3.228, 1.666, 12.84], [4.045, 4.544, 13.526], [9.747, 4.66, 21.74], [8.037, 6.402, 15.969], [8.043, 4.963, 17.641], [1.002, 0.535, 16.497], [0.998, 0.525, 22.033], [6.247, 8.434, 23.13], [2.743, 3.187, 23.132], [6.247, 9.908, 21.741], [6.672, 3.73, 18.629], [9.818, 1.961, 19.453], [6.246, 1.935, 21.547], [4.458, 8.476, 19.488], [8.02, 9.513, 15.776], [4.495, 1.891, 23.505], [0.996, 1.896, 23.505], [4.273, 3.262, 19.247], [6.137, 2.026, 19.436], [9.746, 3.189, 23.132], [2.748, 9.91, 21.747], [9.712, 7.331, 19.364], [6.243, 3.186, 23.132], [9.924, 5.937, 17.863], [0.997, 7.144, 23.506], [9.75, 8.438, 23.134], [4.601, 9.864, 17.973], [2.747, 1.938, 21.547], [4.467, 9.642, 16.018], [4.496, 0.524, 22.032], [4.494, 5.772, 22.026], [7.932, 9.833, 17.683], [6.25, 7.184, 21.543], [4.563, 5.997, 19.845], [7.992, 1.891, 23.503], [0.804, 9.778, 18.077], [9.523, 3.535, 18.292], [2.725, 2.059, 19.489], [7.997, 7.141, 23.499], [0.996, 5.777, 22.029], [6.27, 7.35, 19.388], [0.992, 4.338, 23.559], [7.958, 1.251, 19.966], [1.08, 3.248, 19.844], [4.453, 0.758, 19.908], [4.495, 4.332, 23.553], [0.893, 4.616, 18.378], [0.991, 5.957, 19.914], [9.752, 1.94, 21.549], [2.747, 8.436, 23.132], [9.866, 8.518, 17.475], [2.738, 5.642, 18.008], [9.951, 9.072, 13.742], [6.282, 0.648, 17.935], [7.995, 4.333, 23.555], [8.017, 6.02, 19.762], [9.749, 9.91, 21.745], [6.221, 8.559, 17.66], [9.548, 0.491, 18.138], [6.246, 4.658, 21.74], [2.747, 7.279, 19.362], [8.053, 8.58, 19.401], [4.498, 7.139, 23.499], [2.745, 7.187, 21.545], [9.757, 7.19, 21.546], [1.884, 2.99, 17.423], [7.995, 5.772, 22.028], [0.956, 8.425, 19.631], [2.743, 4.66, 21.744], [7.996, 0.522, 22.032], [4.499, 9.581, 23.557], [7.995, 9.582, 23.558], [0.999, 9.586, 23.562], [4.683, 4.762, 17.967], [6.206, 6.067, 17.78], [1.291, 3.41, 13.93], [7.822, 10.396, 13.374], [2.589, 8.625, 17.677], [3.111, 8.229, 15.734], [7.747, 3.616, 16.08], [6.284, 7.485, 15.839], [3.395, 10.47, 11.848], [9.279, 7.955, 15.472], [5.11, 3.729, 16.298], [6.626, 4.205, 13.954], [5.19, 3.069, 12.408], [4.452, 0.448, 14.619], [1.06, 0.676, 19.734], [2.142, 5.962, 14.499], [8.306, 5.004, 14.582], [8.409, 1.983, 12.358]]}, "structure_after_r2SCAN": {"cell_angstrom": [10.5, 10.5, 29.0], "elements": "Si Si Si O O Si O Si O O O O O Si O Si O Si O O O Si O O Si O O O O O Si Si Si O Si Si O Si O O O O Si O Si O O O O O Si Si O O O Si Si O O O Si O O Si O O O O O O O O O O Hf O Hf Hf Hf O O Hf O O O O O O Hf Hf O Hf Hf O O Hf Hf O O Hf Hf Hf O O O Hf O Hf O Hf Hf O O O O O Hf O O Hf O O O O O O O O O O Hf O O O O O Hf O O Hf O O O Hf O O La O Mg O Mg Mg Mg O O La Mg O O Mg O", "tags": "01111111100001010101110111110010001100111110011111000000000100001001011121112222112112211221212212122121211122121112112211112121121122212122222111111111111111111", "positions_angstrom": [[6.223, 4.49, 6.806], [6.66, 4.702, 9.734], [8.411, 2.541, 10.873], [4.269, 6.395, 15.464], [6.377, 8.049, 13.802], [1.144, 5.996, 10.721], [1.026, 4.994, 9.474], [2.098, 1.363, 16.398], [0.001, 7.214, 10.828], [4.187, 0.811, 6.156], [7.568, 8.087, 6.257], [6.368, 3.982, 8.334], [7.666, 4.291, 6.058], [3.605, 5.844, 14.075], [9.73, 7.758, 7.739], [1.734, 1.934, 13.612], [4.166, 2.169, 8.35], [6.178, 3.102, 15.045], [9.373, 4.705, 7.993], [7.09, 10.243, 11.172], [1.922, 8.986, 14.286], [0.776, 9.566, 13.39], [4.89, 8.663, 6.611], [3.169, 0.765, 17.479], [5.157, 8.15, 12.767], [7.591, 6.026, 10.008], [5.718, 7.887, 11.242], [4.511, 9.655, 12.863], [3.679, 10.112, 8.449], [10.27, 10.38, 7.466], [7.439, 0.097, 9.651], [9.988, 9.17, 8.48], [6.169, 7.696, 7.066], [6.127, 0.39, 8.631], [6.217, 6.987, 10.04], [0.867, 4.975, 13.633], [9.416, 6.224, 5.709], [9.2, 7.764, 6.204], [9.652, 3.477, 10.368], [1.239, 5.136, 12.054], [1.404, 9.425, 11.729], [9.914, 5.471, 14.035], [1.187, 8.316, 10.531], [8.571, 9.499, 9.157], [10.389, 3.931, 9.005], [5.283, 5.567, 10.07], [8.252, 1.516, 9.64], [7.022, 3.526, 10.79], [2.338, 7.142, 10.473], [5.838, 1.628, 14.345], [9.216, 4.729, 6.363], [3.746, 9.859, 6.829], [6.428, 7.874, 8.69], [5.076, 3.48, 6.201], [2.205, 9.547, 6.289], [0.645, 10.102, 6.133], [0.906, 2.618, 6.464], [0.977, 9.071, 9.1], [0.717, 1.18, 5.661], [2.744, 1.569, 14.922], [3.995, 2.358, 6.73], [5.842, 6.102, 6.768], [2.51, 2.918, 6.338], [4.596, 0.791, 9.112], [4.42, 1.01, 10.655], [0.59, 2.769, 8.083], [10.373, 3.712, 5.787], [0.651, 0.721, 13.459], [10.183, 8.895, 5.438], [3.978, 7.044, 13.02], [2.817, 1.782, 12.451], [3.792, 4.414, 13.408], [9.627, 4.386, 21.488], [7.855, 6.192, 15.76], [7.914, 4.719, 17.395], [0.963, 0.271, 16.302], [0.878, 0.251, 21.781], [6.127, 8.16, 22.878], [2.623, 2.913, 22.88], [6.127, 9.634, 21.489], [6.553, 3.483, 18.385], [9.702, 1.714, 19.203], [6.126, 1.661, 21.296], [4.344, 8.205, 19.284], [7.946, 9.348, 15.613], [4.375, 1.616, 23.253], [0.877, 1.622, 23.253], [4.161, 3.011, 19.022], [6.012, 1.783, 19.185], [9.627, 2.915, 22.881], [2.628, 9.636, 21.495], [9.594, 7.062, 19.116], [6.124, 2.912, 22.88], [9.806, 5.681, 17.598], [0.877, 6.87, 23.254], [9.63, 8.164, 22.882], [4.486, 9.616, 17.785], [2.627, 1.664, 21.295], [4.357, 9.39, 15.84], [4.376, 0.25, 21.78], [4.374, 5.498, 21.774], [7.815, 9.612, 17.509], [6.13, 6.91, 21.291], [4.44, 5.728, 19.612], [7.873, 1.617, 23.252], [0.67, 9.517, 17.858], [9.389, 3.283, 18.052], [2.611, 1.812, 19.234], [7.878, 6.867, 23.247], [0.876, 5.503, 21.778], [6.16, 7.094, 19.16], [0.873, 4.064, 23.307], [7.84, 0.971, 19.699], [0.96, 2.994, 19.594], [4.332, 0.49, 19.66], [4.375, 4.058, 23.302], [0.766, 4.363, 18.128], [0.855, 5.693, 19.668], [9.633, 1.666, 21.297], [2.628, 8.162, 22.88], [9.735, 8.258, 17.275], [2.606, 5.4, 17.782], [9.812, 8.935, 13.586], [6.16, 0.422, 17.695], [7.875, 4.059, 23.303], [7.903, 5.75, 19.515], [9.629, 9.636, 21.494], [6.118, 8.333, 17.474], [9.46, 0.258, 17.892], [6.126, 4.383, 21.488], [2.624, 7.029, 19.13], [7.943, 8.315, 19.206], [4.378, 6.865, 23.247], [2.626, 6.913, 21.294], [9.637, 6.916, 21.294], [1.759, 2.745, 17.176], [7.876, 5.498, 21.776], [0.83, 8.166, 19.413], [2.624, 4.386, 21.492], [7.876, 0.248, 21.78], [4.379, 9.306, 23.305], [7.875, 9.308, 23.306], [0.879, 9.312, 23.31], [4.55, 4.527, 17.745], [6.073, 5.825, 17.557], [1.034, 3.35, 13.913], [7.801, 10.376, 13.321], [2.486, 8.413, 17.498], [2.957, 8.035, 15.557], [7.623, 3.406, 15.805], [6.12, 7.269, 15.674], [3.194, 10.495, 11.708], [9.136, 7.71, 15.229], [4.98, 3.496, 16.079], [6.417, 4.068, 13.738], [4.926, 3.027, 12.166], [4.396, 0.252, 14.532], [0.964, 0.42, 19.483], [1.975, 5.891, 14.446], [8.13, 4.847, 14.325], [8.452, 1.972, 12.344]]}, "run_times": ["melt and quench of 2 cells with the learned potential PET-MAD, 64 runs (161 atoms): 1,964 to 5,217 s each on 4 vCPUs (AMD EPYC, Intel Xeon).", "r²SCAN relaxation, 127 runs (161 atoms): 102 to 968 s each on 16 vCPUs (AMD EPYC, Intel Xeon).", "HSE06 single point, 4 runs (161 atoms): 380 to 702 s each on 16 vCPUs (AMD EPYC, Intel Xeon)."]}